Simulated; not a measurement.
{"title": "Diffusion of Zr through Ta₂C, by Ta vacancies", "series": ["Guests in Ta₂C, on the Ta site", "Zr in conducting carbides, on a metal's site"], "method": "Plane-wave PAW DFT in our DFT code, in a neutral periodic cell of the ideal crystal, of fixed size, at 0 K, with no zero-point energy or spin–orbit coupling. The learned potential PET-OMat-S 1.0 proposed starting structures, and gives none of the values. r²SCAN relaxed them with quicker settings: a 2×2×2 k-mesh, a smearing of 0.2 eV, coarser grids, larger cores for a host's late metals, and plane waves that fade out around 390 eV. r²SCAN's energies are single points at those structures, on a 6×6×6 mesh (interpolated from a coarser one) with that cutoff at 390 eV and a search for lower electronic and magnetic states, and are extrapolated from a smearing of 0.1 eV to none. PBEsol, RPBE and optB86b-vdW gave single points on the coarse mesh, with spin only where r²SCAN has moments and with those structures stretched to each one's own lattice, and take r²SCAN's correction for the mesh. Tantalum has 13 valence electrons.", "search": "The potential found 15 forms and tried 74 paths between them. r²SCAN then made 15 relaxations, screened the saddles that could matter by single points, and made 10 climbing-image elastic bands, from bent starts. No saddle's vibrations were calculated. The search allows one vacancy, within 5.5 Å of the guest, and at most one host atom on a wrong site, so it leaves out clusters of vacancies. This is diffusion through the perfect lattice, while in a real film grain boundaries are often much faster.", "definitions": "The migration barrier is the highest saddle of the lowest path found on which the guest can travel without end, over the defect's lowest form. The pair has to travel as a whole, so the vacancy must also get round the guest, or leave it and come back. A binding energy is positive where the two attract. The activation energies are the highest saddle over the lone guest on its site, with and without the cost of making the vacancy, and hold at low temperature while few guests are paired. But where a vacancy costs less than the binding energy, most guests on these sites are paired in equilibrium, so the one with equilibrium vacancies counts from the pair, and equals the migration barrier. Clusters aren't allowed for. A guest that prefers another sort of site has to pay that difference too. A removed host atom goes to a reservoir at either of two limits. Each is where the host meets that pure element (body-centred cubic Ta; diamond) or, if that comes first, where the other element's vacancies cost nothing. Each method has its own limits, which are named as in r²SCAN. These are outer bounds, which ignore antisites, the host's other compounds and any that the guest would form. A relaxation volume is by how much the defect would swell the crystal at a fixed shape (which the bulk modulus also assumes), and directions are on the conventional cell's three axes.", "known_errors": "Against measurements, the main method's activation energies with equilibrium vacancies, taken at a pure element's chemical potential or midway between the two and not at these records' narrower limits, were 51% off on average (2.25 eV, and at worst 101% too high, for Mo in MoSi₂) for 10 cases in TiC, ZrC, NbC, NiAl, MoSi₂, TiSi₂, CoSi₂ and TiN, and 9 were too high. That misses our mark for the values. The other functionals erred alike. The cell's size and the search's limits explain a part. The rest, which wasn't tested, is probably that real samples are off stoichiometry, and diffuse by clusters of defects or along boundaries. So diffusion in a real film may be many decades faster. The barrier wasn't checked apart from the other terms. In tests, a final mesh 1.6 times as dense moved 9 barriers by 0.01 eV on average (0.4% of their size, and 0.03 eV at most), and 21 vacancies' formation energies by 0.03 eV on average (1.4% of their size, and 0.13 eV at most). Cells of twice the size moved 14 barriers by 0.09 eV on average (3.0% of their size, and 0.39 eV at most), and 12 vacancies' formation energies by 0.07 eV on average (2.3% of their size, and 0.29 eV at most). VASP in our DFT code's place moved 7 barriers by 0.01 eV on average (0.3% of their size, and 0.02 eV at most), and 4 vacancies' formation energies by 0.01 eV on average (0.3% of their size, and 0.02 eV at most). The search can miss a lower path or form. Of 53 routes that a test searched again, twice as hard and with other potentials, 4 ended with a saddle or a resting form over 0.1 eV lower, and 2 with one that much higher, by up to 23% of the barrier. Binding energies are less sure in proportion. The denser mesh moved 7 of them by 0.03 eV on average (9% of their size, and 0.06 eV at most), and the larger cells moved 10 by 0.04 eV (10%, and 0.14 eV at most).", "host": {"name": "Ta₂C", "structure": "anti-CdI₂ type", "space_group": "P-3m1 (164)", "r²SCAN lattice constants, Å": [3.11, 3.11, 4.942], "r²SCAN bulk modulus, GPa": 270, "supercell": "108 sites, at least 11.85 Å from their images", "formation energy, eV per atom": {"r²SCAN": -0.73, "PBEsol": -0.67, "RPBE": -0.66, "optB86b-vdW": -0.66}, "r²SCAN mean Bader charges, e": {"Ta": 1.0, "C": -2.01}, "r²SCAN chemical potentials, in eV from the pure elements'": {"Ta-rich": {"Ta": 0.0, "C": -2.19}, "C-rich": {"Ta": -1.1, "C": 0.0}}}, "values": {"migration barrier, eV": {"r²SCAN": 3.58, "PBEsol": 3.55, "RPBE": 3.44, "optB86b-vdW": 3.47}, "vacancy's formation energy, eV": {"against pure Ta": {"r²SCAN": 5.46, "PBEsol": 5.68, "RPBE": 5.16, "optB86b-vdW": 5.49}, "Ta-rich": {"r²SCAN": 5.46, "PBEsol": 5.68, "RPBE": 5.16, "optB86b-vdW": 5.49}, "C-rich": {"r²SCAN": 4.36, "PBEsol": 4.68, "RPBE": 4.17, "optB86b-vdW": 4.5}}, "activation energy with equilibrium vacancies, eV": {"Ta-rich": {"r²SCAN": 8.72, "PBEsol": 8.82, "RPBE": 8.27, "optB86b-vdW": 8.61}, "C-rich": {"r²SCAN": 7.63, "PBEsol": 7.82, "RPBE": 7.28, "optB86b-vdW": 7.61}}, "binding energy of the lowest pair, eV": {"r²SCAN": 0.31, "PBEsol": 0.41, "RPBE": 0.33, "optB86b-vdW": 0.36}, "activation energy at a fixed concentration of vacancies, eV": {"r²SCAN": 3.27, "PBEsol": 3.14, "RPBE": 3.11, "optB86b-vdW": 3.11}, "r²SCAN binding energy of a pair 5.34 Å apart, partly with the quicker settings, eV": 0.0, "the path's highest hop that moves the guest": {"in which": "the guest moves 2.96 Å", "its top over the lowest pair, eV": {"r²SCAN": 3.58, "PBEsol": 3.52, "RPBE": 3.44, "optB86b-vdW": 3.47}}, "directions": "That barrier is for travel within the (0 0 1) plane or any equivalent. A vacancy that goes further than 5.5 Å from the guest wasn't tried, and might open more directions at that barrier."}, "rates": {"about": "Each is log₁₀ of a rate in s⁻¹, as ν exp(−E/kT) with that functional's energy. ν is 4.4 THz, the frequency in a sine-shaped well of the limiting hop's r²SCAN height, length and mass. That leaves out the entropy and the number of equivalent hops, which can add two or more decades, and an error of 0.1 eV is 0.75 decades at 400 °C.", "one pair's passages over the highest saddle": {"100 °C": {"r²SCAN": -35.7, "PBEsol": -35.3, "RPBE": -33.9, "optB86b-vdW": -34.3}, "400 °C": {"r²SCAN": -14.1, "PBEsol": -13.9, "RPBE": -13.1, "optB86b-vdW": -13.4}, "800 °C": {"r²SCAN": -4.2, "PBEsol": -4.0, "RPBE": -3.5, "optB86b-vdW": -3.7}}}, "the lowest form, in r²SCAN": {"form": "The guest is on a site of Ta, 0.14 Å from its centre. Empty site: Ta (2.9 Å from the guest).", "guest's nearest atoms' distances, Å": {"C": [2.28, 2.28, 2.31]}, "guest's moment, μB": 0.2, "relaxation volume, Å³": 1.0, "atoms around the guest (x y z from it, Å)": "C 1.53 -0.94 1.39; C -0.05 1.80 1.39; C -1.62 -0.93 1.37; Ta -1.63 0.90 -2.38; Ta -0.04 -1.86 -2.38; Ta 1.51 2.70 0.14; Ta 3.10 -0.04 0.14; Ta 1.51 -2.72 0.12; Ta -1.61 2.67 0.12; Ta 1.50 0.87 2.63; Ta -1.60 -2.73 0.11; Ta -3.16 -0.02 0.11; Ta -0.05 -1.81 2.61; Ta -1.60 0.86 2.61"}, "the highest saddle, in r²SCAN": {"on a hop in which": "the guest moves 2.96 Å", "guest's nearest atoms' distances, Å": {"C": [2.06], "Ta": [2.57]}, "guest's Bader charge, e": 1.23, "guest's Bader volume, Å³": 15.6, "guest's moment, μB": 0.0, "relaxation volume, Å³": 3.2, "atoms around the guest (x y z from it, Å)": "C -0.91 0.53 1.78; Ta 0.82 -0.47 -2.39; C 0.78 -2.16 1.50; C 2.26 0.41 1.50; Ta 2.41 -1.39 0.28; Ta -2.41 1.39 0.31; Ta 0.73 -0.42 2.83; Ta -2.33 -0.42 -2.19; Ta -0.80 2.22 -2.19"}, "path": {"about": "Energies here are r²SCAN's with the quicker settings, over form A, which is the lowest with the final ones. These hops can be repeated without end, and each round advances the guest by 2.69 Å along [2 1 0] on average.", "forms": {"A": {"energy, eV": 0.0, "form": "The guest is on a site of Ta, 0.14 Å from its centre. Empty site: Ta (2.9 Å from the guest)."}, "B": {"energy, eV": 0.31, "form": "The guest is on a site of Ta, 0.06 Å from its centre. Empty site: Ta (5.3 Å from the guest)."}, "C": {"energy, eV": 0.32, "form": "The guest is on a site of Ta, 0.05 Å from its centre. Empty site: Ta (5.4 Å from the guest)."}, "D": {"energy, eV": 0.37, "form": "The guest is on a site of Ta, 0.09 Å from its centre. Empty site: Ta (3.0 Å from the guest)."}, "E": {"energy, eV": 0.42, "form": "The guest is on a site of Ta, 0.05 Å from its centre. Empty site: Ta (4.3 Å from the guest)."}}, "hops": [{"from": "B", "to": "C", "in which": "an atom of Ta moves 3.03 Å", "top, eV": 3.5}, {"from": "C", "to": "B", "in which": "an atom of Ta moves 3.03 Å", "top, eV": 3.5}, {"from": "B", "to": "D", "in which": "an atom of Ta moves 3.01 Å", "top, eV": 3.44}, {"from": "D", "to": "E", "in which": "an atom of Ta moves 3.01 Å", "top, eV": 3.55}, {"from": "E", "to": "D", "in which": "an atom of Ta moves 3.01 Å", "top, eV": 3.55}, {"from": "D", "to": "D", "in which": "the guest moves 2.96 Å", "top, eV": 3.52}, {"from": "D", "to": "B", "in which": "an atom of Ta moves 3.01 Å", "top, eV": 3.44}]}, "run_times": ["r²SCAN relaxation of the perfect supercell, in our DFT code (108 atoms): 64 s on 16 vCPUs (AMD EPYC).", "r²SCAN single points at the full cutoff, on the fine mesh with a search for lower electronic states, and on the coarse mesh, in our DFT code, 2 runs (107 to 108 atoms): 641 to 657 s each on 16 vCPUs (AMD EPYC).", "single points in PBEsol, RPBE, optB86b-vdW, in our DFT code, 2 runs (107 to 108 atoms): 102 to 114 s each on 8 vCPUs (AMD EPYC).", "relaxations of a reference crystal or molecule in each functional, in our DFT code, 8 runs (1 to 8 atoms): 4 to 23 s each on 8 vCPUs (AMD EPYC).", "a search for forms and paths with the learned potential PET-OMat-S 1.0, which only proposes structures (107 atoms): 401 s on 8 vCPUs (Intel Xeon).", "a stretch of the search for the lowest path, which is many r²SCAN relaxations and elastic bands, in our DFT code (107 atoms): 306 s on one H100.", "r²SCAN single points at the full cutoff, on the fine mesh with a search for lower electronic states, and on the coarse mesh, in our DFT code, 7 runs (107 to 108 atoms): 26 to 61 s each on one H100.", "single points in PBEsol, RPBE, optB86b-vdW, in our DFT code, 2 runs (107 to 108 atoms): 10 to 48 s each on one H100.", "a search for single sites' forms with the learned potential PET-OMat-S 1.0, which only proposes structures, 2 runs (107 to 108 atoms): 80 to 214 s each on 4 vCPUs (AMD EPYC, Intel Xeon).", "r²SCAN relaxations of one site, in our DFT code, 2 runs (107 to 108 atoms): 68 to 220 s each on 8 vCPUs (AMD EPYC, AMD EPYC 9755)."]}